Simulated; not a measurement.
{"formula": "Nd3RuO7", "space_group": "Amm2", "property": "surface energy and band edges", "of": {"face": "(0 1 1)", "terminations": ["half a plane of O, with O at 0.28 Å beneath it as cut", "half a plane of O, with O at 1.38 Å and NdO2 at 1.59 Å beneath it as cut"]}, "method": {"name": "r²SCAN on a slab", "program": "our DFT code"}, "notes": ["The cut leaves half of one plane on each side, and a face that ends in a whole plane can have very different values.", "The cut breaks 16.1 Nd–O (2.28 to 3.08 Å) and 2.0 Ru–O (1.92 Å) bonds per nm², for the two new faces together.", "The slab's two sides differ, so its energy and stress are their means, and any pair of numbers is in the order of the terminations.", "The slab is bare and stoichiometric. A learned potential (PET-OMat) chose its cut.", "The remaining notes are on the crystal's structure and ground state.", "Nd is calculated as trivalent, with its 4f electrons held in the core, so their moment and levels are left out. Its PAW file is pslibrary's, regenerated with an added f projector that was set by agreement with VASP.", "r²SCAN can choose the wrong magnetic order, or give one to a crystal that really has none."], "caution": "Some of these results are doubtful; see the notes after them.", "structure": {"cell": {"a": 7.514, "b": 10.922, "c": 7.504}, "sites": [["Nd", "4c", 0.2475, 0, 0], ["Nd", "4d", 0, 0.2184, 0.3386], ["Nd", "4e", 0.5, 0.2252, 0.7234], ["Ru", "4c", 0.2515, 0, 0.5347], ["O", "2a", 0, 0, 0.4583], ["O", "2b", 0.5, 0, 0.6216], ["O", "4d", 0, 0.1331, 0.0582], ["O", "4e", 0.5, 0.1308, 0.0027], ["O", "8f", 0.2111, 0.1248, 0.7229], ["O", "8f", 0.2934, 0.127, 0.3628]], "relaxed_in": "r²SCAN", "starting_structure": "a calculated one from the Materials Project", "slab": {"atoms": 132, "thickness_A": 18.6, "surface_cell": {"a": 10.02, "b": 10.02, "gamma": 97.2}}}, "values": {"mean_surface_energy_J_per_m2": null, "ionisation_energy_eV": null, "electron_affinity_eV": null}, "ground_state": {"method": "r²SCAN", "program": "our DFT code", "energy_above_hull_meV_per_atom": 0, "magnetic_order_without_4f_moments": "antiferromagnetic"}, "notes_on_the_results": {"notes": ["As cut, the slab has an electric field inside, from a polar cut or from charge that passes between its sides, and it wasn't relaxed. Another termination of this face needn't have one. Such a field tilts a slab's levels, and makes its energy depend on its thickness. So its figures are unreliable, and none is given as a value.", "The remaining notes are on the crystal's structure and ground state.", "The crystal's relaxation began in space group Cmcm with 22 atoms in the primitive cell, and didn't keep that symmetry.", "The pattern of the opposed spins is in doubt, since the order that was lowest in rougher runs seems to lack a change of structure by which the ground state gained.", "Without a U, the gap in r²SCAN of a compound with moments on an open d shell can be several times too narrow.", "The ground state leaves out spin–orbit coupling, which is strong on Ru, and can change or remove the moments, and with them the order and any gap."], "on_the_method": {"known_error": "None applies, since it gives no value."}}, "run_times": {"this_property": ["The learned potential PET-OMat, first guess at the structure, which DFT may not use (44 atoms): 11 s on 4 vCPUs (AMD EPYC).", "The learned potential PET-OMat, screening and relaxations of candidate slabs, 5 runs: from 1.9 min (at most 96 atoms, 1 face) to 12 min (at most 200 atoms, 8 faces) on 16 vCPUs (AMD EPYC), summing to 23 min.", "Our DFT code, r²SCAN single point, 26 runs (spin-polarised): from 25 s (44 atoms, 16 k-points) to 21 min (264 atoms, 4 k-points, cell with vacuum) on 16 vCPUs (AMD EPYC), summing to 2.9 h.", "Our DFT code, r²SCAN single point, 8 runs (spin-polarised): from 5.4 min (44 atoms, 378 k-points) to 95 min (264 atoms, 20 k-points, cell with vacuum) on 32 vCPUs, summing to 4.6 h.", "Our DFT code, r²SCAN relaxation in a fixed cell, 8 runs (spin-polarised, cell with vacuum): from 3.4 min (88 atoms, 6 k-points, 8 steps) to 15 min (176 atoms, 4 k-points, 10 steps) on 16 vCPUs (AMD EPYC), summing to 73 min.", "Our DFT code, r²SCAN relaxation in a fixed cell, 4 runs (spin-polarised, cell with vacuum): from 9.2 min (264 atoms, 4 k-points, 6 steps) to 99 min (264 atoms, 9 k-points, 21 steps) on 32 vCPUs, summing to 2.3 h.", "Our DFT code, r²SCAN single point with band energies, 3 runs (spin-polarised): from 29 s (44 atoms, 18 k-points, bands at 1 k-point) to 12 min (132 atoms, 15 k-points, bands at 17 k-points, cell with vacuum) on 16 vCPUs (AMD EPYC), summing to 24 min.", "Our DFT code, r²SCAN single point with band energies, 3 runs (spin-polarised, cell with vacuum): from 13 min (132 atoms, 54 k-points, bands at 17 k-points) to 83 min (264 atoms, 20 k-points, bands at 14 k-points) on 32 vCPUs, summing to 2.0 h.", "Our DFT code, HSE06 single point with band energies (44 atoms, 18 k-points, bands at 1 k-point, spin-polarised): 11 min on 32 vCPUs (AMD EPYC).", "Our DFT code, HSE06 single point, unfinished (88 atoms, 6 k-points, spin-polarised, cell with vacuum): 5.0 h on 32 vCPUs (AMD EPYC).", "Our DFT code, HSE06 single point, out of memory (176 atoms, 4 k-points, spin-polarised, cell with vacuum): 1.9 min on 16 vCPUs (AMD EPYC).", "Together these used 526 vCPU-hours.", "These runs were for 8 cuts of its faces together."]}}